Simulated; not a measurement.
{"formula": "LaYIn6", "space_group": "P4/mmm", "property": "orbital make-up of the electronic states", "method": {"name": "r²SCAN, with Löwdin's projections of the states", "program": "our DFT code", "known_error": "In our tests on 61 crystals, our DFT code and VASP agreed within 0.05 eV on a centre and 1 point on a share nine times in ten, but another choice of orbitals often changes a share by 10 to 60% of itself, and typically moves a centre by 0.1 eV, or by 0.3 for an early metal's d and 0.7 for a metal's p."}, "notes": ["Our DFT code projects the states on free atoms' orbitals, made orthogonal by Löwdin's method, and our own script averages over energy, so counts and shares are approximate.", "A shell's centre is the mean energy of the middle 80% of its filled states, over all its element's atoms, and its marks are the means around their 10% and 90% points. Its count includes its share of the bonds, so a formally empty shell has one too.", "Energies are from the Fermi level, and states are counted down to −12 eV, or −17 for La 5d, Y 4d, In 5s and In 5p. A shell may have gaps between its marks, so its centre is a mean and needn't be a level. Weight in a distant band can pull a mark far out, and the centre too.", "Densities of states are of both spins, and are converged to about 5%, except beside narrow peaks and in dips. Those at the Fermi level are averaged over about 0.1 eV, so beside a steep edge they take in its tail.", "The rest of the states lies in shells that aren't named, such as most elements' outer s, or in no orbital, as between the atoms. Most metals' empty p shells aren't projected on, so their neighbours' counts and shares take in part of that weight.", "The d shells of La and Y are wide enough to take in part of the neighbours' states, so their weight in the filled states and at the Fermi level can be too high.", "The f shell of La is empty in the free atom, so its count is mixed in from other states, and its weight in the filled states and at the Fermi level depends much on the projection.", "These states are calculated without spin–orbit coupling, which would split In 5p."], "values": {"filled_shells": {"La 5d": {"electrons_per_atom": 2.5, "centre_eV": -2.15, "lower_mark_eV": -5.7, "upper_mark_eV": -0.4}, "La 4f": {"electrons_per_atom": 0.1, "centre_eV": -1.11, "lower_mark_eV": -3.8, "upper_mark_eV": -0.1}, "Y 4d": {"electrons_per_atom": 2.3, "centre_eV": -2.07, "lower_mark_eV": -5.7, "upper_mark_eV": -0.3}, "In 5s": {"electrons_per_atom": 1.1, "centre_eV": -5.28, "lower_mark_eV": -8.0, "upper_mark_eV": -2.0}, "In 5p": {"electrons_per_atom": 1.9, "centre_eV": -2.79, "lower_mark_eV": -6.9, "upper_mark_eV": -0.6}}, "states_at_the_fermi_level_per_eV_per_atom": 0.51, "mean_states_per_eV_per_atom_in_ranges_from_the_fermi_level": {"−1.5 to 0 eV": 0.55, "−0.3 to 0 eV": 0.52, "0 to 0.3 eV": 0.37, "0 to 1.5 eV": 0.46}, "shares_at_the_fermi_level_percent": {"In 5p": 45, "In 5s": 17, "Y 4d": 16, "La 5d": 14, "La 4f": 4, "the rest": 3}, "states_at_the_fermi_level_per_eV_per_atom_of_its_element": {"La 5d": 0.57, "La 4f": 0.17, "Y 4d": 0.66, "In 5s": 0.12, "In 5p": 0.3}}, "structure": {"cell": {"a": 4.697, "c": 9.362}, "sites": [["La", "1a", 0, 0, 0], ["Y", "1b", 0, 0, 0.5], ["In", "1c", 0.5, 0.5, 0], ["In", "1d", 0.5, 0.5, 0.5], ["In", "4i", 0, 0.5, 0.2574]], "relaxed_in": "r²SCAN", "starting_structure": "a calculated one from the Materials Project"}, "ground_state": {"method": "r²SCAN", "program": "our DFT code", "energy_above_hull_meV_per_atom": 3, "magnetic_order": "none"}, "notes_on_the_results": {"notes": ["Within 1.5 eV of the Fermi level the density of states, per eV and atom and averaged over about 0.1 eV, is highest (0.81) at the lower end of that range. Within 1.5 eV of the Fermi level it is lowest (0.31) at +0.25 eV."]}, "run_times": {"this_property": ["Our DFT code, r²SCAN single point with density of states (8 atoms, 256 k-points, 1,372-point k-mesh for the density of states): 19 s on 16 vCPUs (AMD EPYC)."]}}